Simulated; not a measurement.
{"formula": "Li2CuHgCl6", "space_group": "P1", "property": "effective masses", "method": {"name": "r²SCAN without spin–orbit coupling or phonons, as the bare bands' conductivity masses, averaged over each edge's carriers at 300 K", "program": "The DFT code and BoltzTraP2 26.3.1"}, "notes": ["A carrier's mass is the harmonic mean over directions.", "The distance to the next band is the least at one k-point, among the states within 0.1 eV of the edge.", "Spin–orbit coupling on its heavy atoms can change the masses markedly.", "The moments are held in their order, which a real crystal may have lost at 300 K. Another order, even of nearly the same energy, can halve or double a heavy mass.", "Values are capped at 50 mₑ. A heavier mass is only rough, and the interpolation's noise can make it far too light.", "The remaining notes are on the crystal's structure and ground state.", "r²SCAN binds monovalent Cu in halides too weakly against divalent Cu and the metal, by 0.3 to 0.5 eV for each Cu atom in our tests against measurement. So it makes the real CuCl, CuBr and CuI unstable, and halides with less Cu too stable.", "r²SCAN can choose the wrong magnetic order, or give one to a crystal that really has none."], "caution": "Some of these results are doubtful; see the notes after them.", "values": {"electron_mass_mₑ": 17, "electron_masses_by_direction_mₑ": {"at 11° from [10−1]": 7.1, "at 18° from a": 30, "normal to the ac plane": "over 50"}, "electron_density_of_states_mass_mₑ": 10, "effective_density_of_conduction_states_at_300_K_per_cm3": 8.1e+20, "distance_to_the_next_conduction_band_of_its_spin_eV": 1.67, "hole_mass_mₑ": 11, "hole_masses_by_direction_mₑ": {"at 15° from b": 8.1, "at 19° from the normal to the ab plane": 9.4, "at 25° from [1−11]": 27}, "hole_density_of_states_mass_mₑ": 8.3, "effective_density_of_valence_states_at_300_K_per_cm3": 6e+20, "distance_to_the_next_valence_band_of_its_spin_eV": 0.26}, "structure": {"cell": {"a": 6.225, "b": 6.476, "c": 6.717, "alpha": 68.93, "beta": 65.59, "gamma": 66.12}, "sites": [["Li", "1a", 0, 0, 0], ["Li", "1a", 0.4128, 0.5778, 0.5247], ["Cu", "1a", 0.6524, 0.7178, 0.9475], ["Hg", "1a", 0.1452, 0.2393, 0.4155], ["Cl", "1a", 0.276, 0.6622, 0.1789], ["Cl", "1a", 0.3483, 0.1766, 0.6776], ["Cl", "1a", 0.6028, 0.9184, 0.1923], ["Cl", "1a", 0.6947, 0.4997, 0.7262], ["Cl", "1a", 0.8889, 0.2999, 0.2061], ["Cl", "1a", 1.01, 0.8147, 0.7251]], "relaxed_in": "r²SCAN", "starting_structure": "a calculated one from the Alexandria database"}, "ground_state": {"method": "r²SCAN", "program": "dft", "energy_above_hull_meV_per_atom": 41, "magnetic_order": "antiferromagnetic"}, "notes_on_the_results": {"notes": ["Electrons: 7.10 mₑ at 11° from [10−1], 30.3 at 18° from a and 570 normal to the ac plane, with a harmonic mean of 17.1. Their density-of-states mass, with all bands and valleys, is 10.2 mₑ. At the edge's own wavevector, the next band of its spin lies 2.26 eV higher. Among the states within 0.1 eV of the edge, that vertical distance falls to about 1.67 eV.", "The gap of these bands, 1.21 eV, is well under HSE06's, 2.74, but HSE06 can overstate the gaps of such compounds, so either may be the nearer.", "The magnetic cell is twice as large as the crystal's primitive cell. That folds the bands, so the next band can be the same one, brought from another wavevector.", "The remaining notes are on the crystal's structure and ground state.", "The crystal's relaxation moved far from the starting structure.", "Without a U, the gap in r²SCAN of a compound with moments on an open d shell can be several times too narrow."], "on_the_method": {"known_error": "We have no test on magnets or on bands as narrow as its electrons' and holes', whose masses depend strongly on the functional, and whose real carriers often hop as small polarons."}}, "run_times": {"this_property": ["r²SCAN single point with band energies, 5 runs (20 atoms, 108 k-points, spin-polarised): from 41 s (bands at 1 k-point) to 2.3 min (bands at 320 k-points) on 16 vCPUs, summing to 7.3 min.", "BoltzTraP2, band interpolation and Boltzmann transport (20 atoms, 8 bands, 280 irreducible k-points): 5 s on 4 vCPUs (AMD EPYC).", "Together these used 2.0 vCPU-hours."]}}